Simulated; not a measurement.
{"material": "rock-salt MgO with 8 Sr for Mg in 16 formula units, with its cations in a quasi-random order, stress-free", "wanted": "its energy against competing phases", "series": ["rock-salt MgO with 8 M for Mg in 16 formula units, with its cations in a quasi-random order, stress-free: M changes", "rock-salt MgO with n times 1 Sr for Mg, with its cations in a quasi-random order, stress-free: the share changes", "rock-salt MO with 8 Sr for M in 16 formula units, with its cations in a quasi-random order, stress-free: M changes"], "method": "Plane-wave PAW DFT in VASP 6.6.1 (a patched build, r10), at 0 K and without spin, in a neutral periodic cell, Mg₈Sr₈O₁₆. It has a cutoff of 600 eV, mostly the GW potentials, a correction for Pulay stress, and 16 k-points, moved a quarter of a step off Γ. Its cations' order is the one in that cell whose pair correlations are nearest to a random alloy's. The learned potential PET-MAD searched for distortions from 34 shaken starts, and PBEsol relaxed its lowest minimum. As the cell repeats, its added Sr atoms form an endless network of sites under 4 Å apart. Each functional relaxed the atoms and the lattice itself, and went on downhill wherever a vibration at Γ was unstable, alone or with a strain, whose stiffness was taken from the learned potential. So only distortions with this cell's period were tried. PBEsol then relaxed the cell again from the lowest minimum of at least eight more searches, each four times as long as the first and from another seed. None ended in another form of this phase that was clearly lower. Lower forms may remain. Each other phase has its own search and relaxations, in a cell and on a k-mesh of its own. HSE06's energies are for the r²SCAN+rVV10 structures, as PBEsol's on a fine k-mesh plus the hybrid's change from it on a coarse one.", "definitions": "A formula unit is that of the undoped host, MgO, with its share of any added or missing atoms. Energies have no zero-point or thermal part, and no surfaces. A cell's framework is the bonds of the cations on Mg's sites, up to 1.3 times each one's mean length. The cell counts as its phase while it keeps most of the ideal framework's bonds, gains few others, and keeps roughly its shape, so it may be tilted, distorted, or rebuilt around a dopant. Coordinations are Hoppe's effective ones. Other compounds of these elements, which weren't tried, may lie lower.", "known_errors": ["Against measurements, where the first method is judged by marks that were set beforehand.", "Whether (Be,Mg)O films grow as rock salt or as wurtzite, in r²SCAN+rVV10, PBEsol, the LDA and HSE06: it's right in 2, 2, 2 and 2 of 2 (mark 100%). That passes.", "No energy of splitting has a check against measurements.", "In four cases, finer k-meshes moved these energies by up to 1.5 meV per formula unit (6% of that difference), and HSE06's by up to 4 meV (1% of that one).", "A doped cell is one arrangement, and not an average over them. So the arrangement, and the cell's shape, can decide the sign of a change, and of a trend with the share.", "The learned potential slightly favours polar forms. Of the first 135 cells that were searched again from another seed, two ended lower, by 1 and 4 meV per formula unit. "], "a_formula_unit_could_split_into": {"rock-salt MgO": 0.5, "rock-salt SrO": 0.5}, "its energy over the compounds into which it could split, in meV per formula unit": {"r²SCAN+rVV10": 428.5, "PBEsol": 373.2, "LDA": 399.1, "HSE06": 395.5, "methods_agree_on_the_sign": "yes"}, "each_phase_in_r²SCAN+rVV10": {"rock-salt": {"space_group": "P1", "a_b_c_A": [4.848, 4.638, 5.012], "volume_per_formula_unit_A3": 28.15, "mean_bond_A_and_coordination": {"Sr": [2.493, 5.6], "Mg": [2.061, 4.2]}, "framework's_bonds": {"ideal": 96, "lost": 11, "new": 0}, "largest_shift_from_an_ideal_site_A": 1.07, "HSE06_gap_eV": 4.36}, "rock-salt MgO": {"space_group": "Fm-3m", "a_b_c_A": [4.187, 4.187, 4.187], "volume_per_formula_unit_A3": 18.35, "mean_bond_A_and_coordination": {"Mg": [2.093, 6.0]}, "framework's_bonds": {"ideal": 48, "lost": 0, "new": 0}, "largest_shift_from_an_ideal_site_A": 0.0, "HSE06_gap_eV": 6.66}, "rock-salt SrO": {"space_group": "Fm-3m", "a_b_c_A": [5.142, 5.142, 5.142], "volume_per_formula_unit_A3": 33.99, "mean_bond_A_and_coordination": {"Sr": [2.571, 6.0]}, "framework's_bonds": {"ideal": 48, "lost": 0, "new": 0}, "largest_shift_from_an_ideal_site_A": 0.0, "HSE06_gap_eV": 4.81}}, "run_times": ["a search with the learned potential PET-MAD, 3 runs (16 to 32 atoms): 26 to 112 s each on 16 vCPUs (AMD EPYC, Intel Xeon).", "PBEsol relaxation in VASP, 4 runs (32 atoms): 271 to 506 s each on 32 vCPUs (AMD EPYC, Intel Xeon).", "PBEsol forces on displaced atoms in VASP, 14 runs (32 atoms): 799 to 1,460 s each on 32 vCPUs (AMD EPYC, Intel Xeon).", "r²SCAN+rVV10 relaxation in VASP (32 atoms): 1,265 s on 32 vCPUs (AMD EPYC).", "PBEsol permittivity and Born charges by perturbation theory in VASP, 2 runs (32 atoms): 622 to 1,462 s each on 32 vCPUs (AMD EPYC, Intel Xeon).", "r²SCAN+rVV10 forces on displaced atoms in VASP, 12 runs (32 atoms): 430 to 1,243 s each on 32 vCPUs (AMD EPYC, Intel Xeon).", "r²SCAN+rVV10 relaxation under constant forces in VASP, 2 runs (32 atoms): 876 to 1,279 s each on 32 vCPUs (AMD EPYC).", "PBEsol relaxation under constant forces in VASP, 2 runs (32 atoms): 287 to 415 s each on 32 vCPUs (AMD EPYC).", "LDA relaxation in VASP (32 atoms): 732 s on 32 vCPUs (AMD EPYC).", "LDA forces on displaced atoms in VASP, 5 runs (32 atoms): 163 to 1,286 s each on 32 vCPUs (AMD EPYC, Intel Xeon).", "LDA permittivity and Born charges by perturbation theory in VASP (32 atoms): 865 s on 32 vCPUs (AMD EPYC).", "LDA relaxation under constant forces in VASP, 2 runs (32 atoms): 280 to 308 s each on 32 vCPUs (AMD EPYC, Intel Xeon).", "a search with the learned potential PET-MAD, 8 runs (32 atoms): 179 to 282 s each on 32 vCPUs (AMD EPYC, Intel Xeon).", "r²SCAN+rVV10 levels on a fine mesh in VASP (32 atoms): 491 s on 32 vCPUs (AMD EPYC).", "PBEsol levels on a fine mesh in VASP, 2 runs (32 atoms): 185 to 232 s each on 32 vCPUs (Intel Xeon).", "LDA levels on a fine mesh in VASP (32 atoms): 229 s on 32 vCPUs (AMD EPYC).", "HSE06 single point in VASP, 3 runs (16 to 32 atoms): 140 to 1,539 s each on 32 vCPUs (AMD EPYC).", "dielectric-dependent hybrid single point in VASP (32 atoms): 1,235 s on 32 vCPUs (AMD EPYC).", "PBEsol relaxation in VASP, 4 runs (16 atoms): 27 to 211 s each on 16 vCPUs (AMD EPYC, Intel Xeon).", "PBEsol forces on displaced atoms in VASP, 2 runs (16 atoms): 86 to 356 s each on 16 vCPUs (AMD EPYC).", "r²SCAN+rVV10 relaxation in VASP, 2 runs (16 atoms): 439 to 925 s each on 16 vCPUs (AMD EPYC).", "PBEsol permittivity and Born charges by perturbation theory in VASP, 2 runs (16 atoms): 111 to 752 s each on 16 vCPUs (AMD EPYC, Intel Xeon).", "r²SCAN+rVV10 forces on displaced atoms in VASP, 2 runs (16 atoms): 383 to 888 s each on 16 vCPUs (AMD EPYC).", "LDA relaxation in VASP, 2 runs (16 atoms): 36 to 299 s each on 16 vCPUs (AMD EPYC, Intel Xeon).", "LDA forces on displaced atoms in VASP, 2 runs (16 atoms): 42 to 158 s each on 16 vCPUs (AMD EPYC, Intel Xeon).", "PBEsol levels on a fine mesh in VASP, 2 runs (16 atoms): 38 to 141 s each on 16 vCPUs (Intel Xeon)."]}